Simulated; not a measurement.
{"formula": "BiCr2TiO8", "space_group": "Cmmm", "property": "magnetic moments under pressure", "method": {"name": "r²SCAN+U (U = 1 eV on Cr and 1.4 eV on Ti), from cells of slightly less and more volume with the shape and atoms relaxed, at 0 K", "program": "dft", "known_error": "In our tests of r²SCAN on three strongly magnetic metals, the net moment's fall with pressure was within 12% of the measured one in two of them, but three times too small in YFe₂, and in 29 crystals whose d ln m/d ln V was 1 or more, another meta-GGA found no magnetic order in half, and typically differed by a factor of two in the rest."}, "notes": ["The values leave out spin–orbit coupling.", "The remaining notes are on the crystal's structure and ground state.", "r²SCAN+U can choose the wrong magnetic order, or give one to a crystal that really has none."], "caution": "The crystal's structure or ground state is in some doubt; see the notes after the results.", "structure": {"cell": {"a": 6.483, "b": 6.516, "c": 6.18}, "sites": [["Bi", "2a", 0, 0, 0], ["Cr", "4l", 0, 0.5, 0.2622], ["Ti", "2d", 0, 0, 0.5], ["O", "4g", 0.3183, 0, 0], ["O", "4h", 0.3083, 0, 0.5], ["O", "8n", 0, 0.2017, 0.2672]], "relaxed_in": "r²SCAN+U (U = 1 eV on Cr and 1.4 eV on Ti)", "starting_structure": "a calculated one from the Alexandria database"}, "values": {"log_moment_slope_with_log_volume": 0.58, "hydrostatic_bulk_modulus_GPa": 205}, "ground_state": {"method": "r²SCAN+U", "program": "dft", "energy_above_hull_meV_per_atom": 112, "magnetic_order": "ferromagnetic"}, "notes_on_the_results": {"notes": ["With 2% less and more volume (steps of 0.02 in ln V), and the shape and atoms relaxed, in the same magnetic order, the pressure changes by +4.32 and −3.90 GPa, which is a bulk modulus of 205 GPa. Each 1% of volume changes a by 0.39%, b by 0.39% and c by 0.22%.", "The integral of the spin density's size, which is 0.50 μB per atom, changes by −1.13% when squeezed and by +1.17% when stretched, so d ln m/d ln V is 0.58. The net moment doesn't change.", "The remaining notes are on the crystal's structure and ground state.", "The crystal comes out as a metal with its U, which suits insulators: a U favours moments, and an order of charges or orbitals that would open a gap can be missed."]}, "run_times": {"this_property": ["r²SCAN+U relaxation in a fixed cell, 6 runs (12 atoms, 640 k-points, spin-polarised): from 13 s (1 step) to 44 s (4 steps) on 16 vCPUs (Intel Xeon), summing to 3.0 min."]}}